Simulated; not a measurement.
{"material": "amorphous SiO₂/largely crystalline HfO₂ with an oxide layer of 75% Ta and 25% B", "family": "dipole layers between amorphous silica and largely crystalline hafnia", "design": {"dopant": "Ta", "codopant": "B", "share": 25}, "added_cations_1e14_per_cm2": {"B": 1.81, "Ta": 5.44}, "method": "Learned potentials made this structure. NEP89 quenched the two films, and PET-MAD relaxed them, and then, with every mass set to 25 u, melted the middle of the stack at 5000 K, held it at 3200 K for 4.5 ps, cooled it to 1400 K in 9 ps and then to 100 K, and relaxed it. r²SCAN at 500 eV (PAW, Γ point, dipole correction) then relaxed it for up to 12 steps, towards 0.12 eV/Å. Atoms tagged 0 stayed where the potentials put them, and those tagged 2 moved as one body. The undoped stacks' and crystalline oxides' values were calculated beforehand in the DFT code, with the same PAW files. A threshold shift is the vacuum step of a blank, which is the same stack with a layer of HfO₂, less this stack's.", "check_against_measurements": "This method missed its check: for six elements, differences between mean shifts were 0.32 V off, where 0.25 was allowed and predicting no change gives 0.44. That supports a large change's direction, and not its size. The other quantities are unchecked.", "limits": "There is no silicon channel, gate metal or fixed charge, and the layer was put at the interface by hand. The potentials have no explicit long-range electrostatics. PET-MAD's energies favour large dipoles more than r²SCAN's do, so it probably exaggerates differences between layers. The slab's free faces can set its gap. The melt's height is fixed by an assumed volume for each oxide, which the added thickness mostly repeats.", "note": "This is one small glass. Its step scatters from glass to glass by 0.6 to 1.2 V, depending on the layer, so only the mean of many is a prediction. A state's shares are as the DFT code divides it among the atoms, and another division would give other shares.", "zero_of_the_shifts": "The blank only adds HfO₂ to HfO₂, which should shift nothing, yet its vacuum step lies 0.26 ± 0.05 V from that of the stack with no layer, for an unknown cause. So the zero of these shifts is unsure by about that much, and those from the blank were mostly more negative than the measured ones. This layer's mean shift is negative from the blank and positive from the stack with no layer, so the calculation doesn't show which way it moves a threshold.", "threshold_shift_of_all_cells_V": {"mean": -0.189, "standard_error": 0.071, "cells": 127, "mean_from_the_stack_with_no_layer": 0.075}, "r2SCAN": {"vacuum_step_hafnia_less_silica_eV": -1.488, "slab_gap_eV": 4.018, "highest_filled_state_shares": {"O": 0.95, "Si": 0.0, "Hf": 0.04, "Ta": 0.01, "B": 0.0}, "lowest_empty_state_shares": {"O": 0.35, "Si": 0.01, "Hf": 0.16, "Ta": 0.49, "B": 0.0}, "threshold_shift_V": 0.193, "largest_force_left_eV_per_angstrom": 0.11, "dopants": {"B": {"effective_coordination_number": 2.96, "oxygen_bond_angstrom": 1.366, "share_of_its_oxygens_on_Si": 0.5, "share_of_its_oxygens_on_Hf": 0.17}, "Ta": {"effective_coordination_number": 4.89, "oxygen_bond_angstrom": 1.93, "share_of_its_oxygens_on_Si": 0.28, "share_of_its_oxygens_on_Hf": 0.59}}, "Si_O_Si_bridges": 42, "oxygens_on_one_Si": 12, "O_O_bonds": 0}, "structure_from_the_learned_potentials": {"cell_angstrom": [10.5, 10.5, 30.0], "elements": "O O Si O O O O Si O O O Si O O O Si O Si Si O O O O O O O Si O Si Si O O O Si O O Si O Si O Si O O O O Si O O Si O Si O O O O Si O O Si O O Si Si O O Si Si O Si Si O O O O Hf O O O O O O O O O Hf Hf O Hf Hf O O Hf O Hf O O O Hf O Hf Hf O O O O O O Hf Hf O O O Hf Hf O O Hf O Hf O O Hf O O O Hf O O O O Hf Hf O Hf O O O Hf O O O O Hf Hf O O Ta Ta O O O O O O B Ta O O Ta O Ta Ta O O O O O O B O", "tags": "10001001100001100100101100100110101011111001100111110011100001001111001122121112221222121112211211212121222122111212121122221221111222112111212111111111111111111111111111", "positions_angstrom": [[6.492, 8.976, 10.156], [10.329, 9.98, 5.719], [3.38, 1.358, 6.422], [6.757, 5.049, 8.616], [0.911, 9.51, 10.123], [6.169, 8.656, 5.919], [4.841, 9.188, 8.101], [3.943, 9.376, 12.31], [0.585, 1.805, 18.541], [3.032, 5.545, 5.494], [8.821, 7.913, 5.795], [7.364, 7.682, 6.462], [7.902, 3.769, 6.647], [8.383, 7.092, 10.378], [3.804, 1.902, 10.871], [0.332, 0.782, 6.538], [10.494, 8.426, 7.827], [4.41, 2.022, 9.359], [10.331, 9.633, 8.917], [9.469, 2.91, 8.643], [9.024, 4.001, 10.981], [4.723, 3.605, 9.243], [4.954, 5.885, 10.517], [5.626, 0.922, 9.32], [10.488, 4.592, 6.939], [1.016, 7.548, 5.528], [10.187, 3.545, 9.963], [3.54, 8.05, 6.156], [9.413, 3.357, 7.083], [5.385, 9.526, 14.995], [5.452, 0.091, 16.279], [0.295, 0.471, 8.141], [0.573, 2.526, 10.834], [10.304, 8.426, 6.197], [4.256, 7.796, 12.362], [1.853, 0.997, 6.102], [0.942, 9.656, 11.734], [4.869, 8.034, 15.352], [3.414, 2.839, 12.137], [9.007, 4.446, 15.648], [0.646, 1.978, 12.364], [9.912, 2.078, 6.215], [6.963, 6.157, 6.159], [6.473, 3.741, 10.994], [0.721, 4.693, 9.403], [3.625, 4.202, 6.26], [1.872, 6.428, 7.66], [2.373, 9.678, 12.434], [7.812, 8.342, 9.532], [4.228, 9.787, 10.762], [5.766, 4.642, 9.845], [0.195, 8.336, 12.278], [3.558, 1.579, 8.029], [3.666, 2.724, 5.571], [4.518, 3.162, 13.324], [5.28, 9.84, 9.543], [0.141, 0.449, 12.246], [4.324, 0.111, 5.955], [2.386, 6.914, 6.176], [5.187, 4.408, 6.628], [7.48, 7.823, 8.062], [8.177, 8.62, 14.169], [4.714, 9.126, 6.5], [2.556, 3.998, 7.484], [10.017, 6.17, 12.256], [8.504, 6.732, 11.953], [7.734, 4.008, 11.956], [2.177, 2.098, 12.861], [6.7, 4.818, 7.005], [1.29, 4.928, 7.895], [7.544, 5.544, 12.456], [8.847, 9.593, 9.502], [6.371, 5.699, 24.442], [1.121, 8.453, 22.681], [1.556, 6.146, 17.22], [1.113, 5.725, 22.49], [3.006, 4.275, 11.531], [9.878, 7.161, 17.338], [4.463, 9.593, 18.86], [4.625, 8.455, 22.669], [4.624, 0.48, 22.484], [6.372, 0.449, 24.437], [3.316, 6.988, 20.414], [2.869, 5.7, 24.435], [9.874, 9.573, 22.978], [8.12, 1.736, 24.074], [2.84, 4.52, 20.889], [8.12, 6.985, 24.071], [1.125, 0.732, 20.31], [2.759, 9.858, 20.844], [1.09, 7.004, 15.473], [4.621, 1.738, 24.068], [4.62, 3.203, 22.679], [4.596, 0.403, 20.296], [6.313, 4.453, 20.897], [9.871, 8.137, 24.506], [10.191, 1.741, 15.88], [7.935, 0.629, 20.182], [6.369, 8.14, 24.493], [7.929, 5.814, 20.336], [4.621, 6.99, 24.063], [4.362, 4.765, 18.784], [6.369, 2.89, 24.503], [8.184, 2.047, 18.455], [1.117, 3.2, 22.678], [9.868, 5.696, 24.442], [8.127, 8.45, 22.681], [2.916, 8.49, 19.125], [9.866, 4.32, 22.971], [9.868, 2.888, 24.499], [6.356, 10.045, 20.965], [9.928, 4.589, 20.754], [9.693, 3.18, 19.106], [2.868, 4.321, 22.971], [10.147, 9.816, 20.737], [2.874, 8.139, 24.492], [4.648, 6.221, 16.166], [9.874, 0.447, 24.45], [8.292, 5.974, 16.746], [8.176, 9.683, 18.972], [2.868, 2.889, 24.498], [2.874, 9.572, 22.967], [8.127, 0.474, 22.493], [4.622, 5.725, 22.486], [9.198, 7.247, 20.184], [1.119, 1.736, 24.07], [2.876, 0.448, 24.435], [3.072, 1.813, 19.677], [3.208, 7.259, 17.462], [9.897, 9.706, 17.126], [3.14, 3.213, 18.069], [6.371, 4.321, 22.973], [8.118, 3.196, 22.678], [1.118, 6.987, 24.07], [9.734, 1.861, 20.606], [6.96, 9.519, 14.611], [8.118, 5.724, 22.489], [1.266, 5.632, 20.409], [1.156, 7.192, 19.098], [1.353, 9.891, 18.668], [1.116, 0.478, 22.489], [6.406, 6.301, 16.997], [6.378, 9.572, 22.968], [9.879, 8.693, 19.024], [7.467, 2.02, 15.834], [8.559, 7.417, 15.223], [6.323, 1.485, 17.273], [10.454, 8.521, 15.742], [2.449, 1.804, 16.752], [2.907, 4.823, 16.601], [1.81, 6.683, 11.73], [1.448, 9.752, 15.729], [6.178, 6.788, 19.961], [5.354, 4.549, 15.175], [4.642, 4.312, 14.072], [3.586, 6.076, 11.887], [8.486, 4.929, 18.541], [7.968, 8.057, 12.694], [0.935, 0.739, 16.853], [10.254, 2.74, 13.458], [8.893, 2.797, 14.822], [4.756, 5.633, 20.367], [4.646, 10.064, 13.62], [7.748, 3.074, 13.268], [3.948, 5.495, 13.664], [9.559, 9.46, 14.347], [4.976, 2.673, 17.287], [6.09, 1.281, 19.224], [0.547, 7.042, 12.094], [1.139, 4.494, 18.616]]}, "structure_after_r2SCAN": {"cell_angstrom": [10.5, 10.5, 30.0], "elements": "O O Si O O O O Si O O O Si O O O Si O Si Si O O O O O O O Si O Si Si O O O Si O O Si O Si O Si O O O O Si O O Si O Si O O O O Si O O Si O O Si Si O O Si Si O Si Si O O O O Hf O O O O O O O O O Hf Hf O Hf Hf O O Hf O Hf O O O Hf O Hf Hf O O O O O O Hf Hf O O O Hf Hf O O Hf O Hf O O Hf O O O Hf O O O O Hf Hf O Hf O O O Hf O O O O Hf Hf O O Ta Ta O O O O O O B Ta O O Ta O Ta Ta O O O O O O B O", "tags": "10001001100001100100101100100110101011111001100111110011100001001111001122121112221222121112211211212121222122111212121122221221111222112111212111111111111111111111111111", "positions_angstrom": [[6.496, 8.964, 10.154], [10.329, 9.98, 5.719], [3.38, 1.358, 6.422], [6.757, 5.049, 8.616], [0.936, 9.503, 10.097], [6.169, 8.656, 5.919], [4.841, 9.188, 8.101], [3.932, 9.365, 12.283], [0.516, 1.702, 18.356], [3.032, 5.545, 5.494], [8.821, 7.913, 5.795], [7.364, 7.682, 6.462], [7.902, 3.769, 6.647], [8.372, 7.011, 10.305], [3.817, 1.889, 10.855], [0.332, 0.782, 6.538], [10.494, 8.426, 7.827], [4.422, 2.017, 9.347], [10.331, 9.633, 8.917], [9.469, 2.91, 8.643], [9.049, 3.966, 10.961], [4.723, 3.605, 9.243], [4.973, 5.887, 10.505], [5.643, 0.92, 9.311], [10.488, 4.592, 6.939], [1.016, 7.548, 5.528], [10.214, 3.529, 9.946], [3.54, 8.05, 6.156], [9.413, 3.357, 7.083], [5.37, 9.485, 14.929], [5.464, 0.029, 16.216], [0.295, 0.471, 8.141], [0.62, 2.495, 10.777], [10.304, 8.426, 6.197], [4.252, 7.79, 12.347], [1.853, 0.997, 6.102], [0.946, 9.644, 11.705], [4.861, 7.995, 15.29], [3.426, 2.825, 12.117], [9.027, 4.37, 15.545], [0.676, 1.963, 12.31], [9.912, 2.078, 6.215], [6.963, 6.157, 6.159], [6.484, 3.725, 10.965], [0.732, 4.694, 9.403], [3.625, 4.202, 6.26], [1.872, 6.428, 7.66], [2.369, 9.677, 12.412], [7.815, 8.319, 9.532], [4.228, 9.782, 10.74], [5.772, 4.637, 9.836], [0.218, 8.307, 12.236], [3.558, 1.579, 8.029], [3.666, 2.724, 5.571], [4.539, 3.144, 13.289], [5.293, 9.836, 9.536], [0.145, 0.439, 12.216], [4.324, 0.111, 5.955], [2.386, 6.914, 6.176], [5.187, 4.408, 6.628], [7.48, 7.823, 8.062], [8.138, 8.577, 14.039], [4.714, 9.126, 6.5], [2.556, 3.998, 7.484], [10.048, 6.141, 12.16], [8.52, 6.666, 11.879], [7.753, 3.954, 11.917], [2.196, 2.074, 12.839], [6.7, 4.818, 7.005], [1.29, 4.928, 7.895], [7.592, 5.483, 12.451], [8.862, 9.562, 9.537], [6.316, 5.638, 24.247], [1.066, 8.392, 22.487], [1.507, 6.047, 17.026], [1.057, 5.664, 22.295], [3.017, 4.265, 11.521], [9.835, 7.093, 17.164], [4.416, 9.504, 18.683], [4.569, 8.393, 22.475], [4.568, 0.418, 22.29], [6.316, 0.387, 24.243], [3.253, 6.918, 20.236], [2.813, 5.639, 24.241], [9.818, 9.511, 22.784], [8.064, 1.674, 23.88], [2.809, 4.447, 20.683], [8.064, 6.923, 23.877], [1.083, 0.672, 20.123], [2.705, 9.782, 20.659], [1.035, 6.901, 15.297], [4.566, 1.676, 23.874], [4.564, 3.142, 22.484], [4.546, 0.319, 20.11], [6.242, 4.378, 20.694], [9.815, 8.076, 24.312], [10.206, 1.628, 15.706], [7.893, 0.561, 20.018], [6.313, 8.079, 24.299], [7.876, 5.737, 20.15], [4.565, 6.928, 23.868], [4.33, 4.784, 18.538], [6.313, 2.828, 24.308], [8.127, 2.002, 18.321], [1.061, 3.139, 22.484], [9.812, 5.634, 24.247], [8.071, 8.388, 22.487], [2.859, 8.417, 18.948], [9.811, 4.258, 22.777], [9.812, 2.826, 24.305], [6.312, 9.964, 20.769], [9.874, 4.54, 20.574], [9.667, 3.12, 18.939], [2.812, 4.26, 22.777], [10.087, 9.756, 20.54], [2.819, 8.078, 24.298], [4.652, 6.184, 16.106], [9.819, 0.386, 24.256], [8.268, 5.911, 16.592], [8.124, 9.661, 18.756], [2.813, 2.828, 24.304], [2.818, 9.511, 22.773], [8.071, 0.412, 22.299], [4.566, 5.663, 22.292], [9.088, 7.202, 19.971], [1.064, 1.675, 23.876], [2.82, 0.387, 24.241], [3.023, 1.732, 19.488], [3.139, 7.177, 17.296], [9.869, 9.625, 16.95], [3.146, 3.153, 17.865], [6.315, 4.26, 22.778], [8.062, 3.135, 22.484], [1.062, 6.925, 23.876], [9.717, 1.82, 20.45], [6.926, 9.468, 14.487], [8.063, 5.663, 22.295], [1.23, 5.56, 20.214], [1.089, 7.12, 18.924], [1.323, 9.822, 18.484], [1.061, 0.416, 22.295], [6.413, 6.312, 16.91], [6.322, 9.511, 22.773], [9.812, 8.638, 18.838], [7.482, 1.933, 15.719], [8.521, 7.352, 15.062], [6.335, 1.445, 17.163], [10.414, 8.439, 15.569], [2.45, 1.712, 16.597], [2.851, 4.72, 16.424], [1.831, 6.679, 11.618], [1.436, 9.644, 15.575], [6.127, 6.733, 19.809], [5.415, 4.525, 15.114], [4.68, 4.297, 14.021], [3.598, 6.066, 11.858], [8.447, 4.853, 18.369], [7.962, 8.014, 12.563], [0.946, 0.638, 16.691], [10.273, 2.772, 13.358], [8.901, 2.728, 14.712], [4.707, 5.576, 20.177], [4.615, 10.066, 13.59], [7.735, 2.966, 13.182], [3.992, 5.49, 13.628], [9.506, 9.429, 14.219], [4.976, 2.635, 17.139], [6.041, 1.251, 19.105], [0.574, 7.02, 12.003], [1.081, 4.406, 18.444]]}, "run_times": ["melt and quench of 2 cells with the learned potential PET-MAD, 64 runs (170 atoms): 2,229 to 7,857 s each on 4 vCPUs (AMD EPYC, Intel Xeon).", "r²SCAN relaxation, 128 runs (170 atoms): 117 to 1,176 s each on 16 vCPUs (AMD EPYC, Intel Xeon).", "HSE06 single point, 4 runs (170 atoms): 427 to 1,407 s each on 16 vCPUs (AMD EPYC, Intel Xeon)."]}